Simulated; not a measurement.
{"formula": "B4C", "space_group": "Cm", "property": "sound speeds, the Debye temperature, and rough estimates of the thermal conductivity", "method": {"name": "Christoffel's equation for sound, starting from the crystal as relaxed in r²SCAN", "program": "dft", "run_in": "r²SCAN", "by_quantity": ["Debye temperature, longitudinal speed of sound, transverse speed of sound: r²SCAN, from the elastic constants"], "in_general": "The elastic constants, from strained cells in the ground state's own method, give the speeds and the Debye temperature. Cahill's model gives the conductivity of a glass, and Slack's formula a rough one for the crystal, with no scattering calculated and the anharmonicity guessed from Poisson's ratio. In our test on 51 measured crystals, with r²SCAN's elastic constants, Slack's was typically off by a factor of 2.6, either way. The ground state's own program gives the stresses. Our own scripts fit the elastic constants to them, and apply the published formulas.", "caveats": ["Real boron carbide has mostly B₁₁C icosahedra and C–B–C chains, and is rhombohedral because the C takes different places in different icosahedra. In this ordered monoclinic model it always takes the same."]}, "values": {"longitudinal_sound_speed_of_a_polycrystal_in_km/s": 14.42, "shear_sound_speed_of_a_polycrystal_in_km/s": 9.14, "Debye_mean_of_the_sound_speeds_in_km/s": 10.01, "highest_sound_speed_in_any_direction_in_km/s": 15.34, "lowest_sound_speed_in_any_direction_in_km/s": 8.12, "acoustic_impedance_of_a_polycrystal_in_MRayl": 36.7, "Debye_temperature_from_the_elastic_constants_in_K": 1542, "least_lattice_thermal_conductivity_at_300_K_by_Cahill's_model_in_W/(m_K)": 1.85, "lattice_thermal_conductivity_at_300_K_by_Slack's_formula_in_W/(m_K)": 106.5}, "structure": {"cell": {"a": 8.753, "b": 5.594, "c": 5.045, "beta": 118.8}, "sites": [["B", "2a", 0, 0, 0], ["B", "2a", 0.1852, 0, 0.6568], ["B", "2a", 0.3834, 0, 0.6312], ["B", "2a", 0.6939, 0, 0.8083], ["B", "4b", 0.0249, 0.1625, 0.324], ["B", "4b", 0.1327, 0.2568, 0.1185], ["B", "4b", 0.2509, 0.2543, 0.5141], ["B", "4b", 0.3566, 0.161, 0.304], ["C", "2a", 0.1965, 0, 0.9944], ["C", "2a", 0.5729, 0, 0.9232], ["C", "2a", 0.8177, 0, 0.701]], "relaxed_in": "r²SCAN", "starting_structure": "a calculated one from the Materials Project"}, "notes_on_the_results": {"notes": ["Sound, from the elastic constants by the DFT code's r²SCAN: in a polycrystal 14.42 km/s lengthwise and 9.14 in shear, from a bulk modulus of 246 GPa, a shear modulus of 212 GPa and a density of 2.54 g/cm³. Its acoustic impedance is 36.7 MRayl.", "The three waves' speeds in km/s are 14.38, 8.90 and 8.80 along a; 14.95, 9.79 and 8.16 along b; 14.21, 9.99 and 8.44 along c. Over all directions they range from 8.12 to 15.34.", "Debye temperature: 1542 K, from a mean speed of 10.01 km/s, which is over the single crystal's directions and weights the slowest waves most.", "Cahill's model gives 1.85 W/(m K) at 300 K for the conductivity that its lattice would have as a glass, which is roughly the least that it could have.", "Slack's formula gives 110 W/(m K) at 300 K, for 15 atoms in the primitive cell and a Grüneisen parameter of 1.16, which is only guessed from Poisson's ratio, 0.17. No scattering of phonons was calculated."]}, "run_times": {"this_calculation": ["r²SCAN relaxation in a fixed cell for the elastic constants, 9 runs (15 atoms, 180 k-points): from 18 s to 49 s (both of those: 6 steps) on 16 vCPUs, summing to 4.3 min."]}}